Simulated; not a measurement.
{"formula": "CuCoCrF6", "space_group": "P-31c", "property": "electric field gradients and quadrupole couplings", "method": {"name": "r²SCAN+U (U = 2.3 eV on Co and 1 eV on Cr)", "program": "dft", "known_error": "In our tests on 74 crystals, none a known magnet or with a U, 83 quadrupole couplings lay typically 10% from the measured ones, but small ones can be far off, and in four salts with nearly degenerate d orbitals Fe's Mössbauer splittings were mostly 1.6 to 3 times too large."}, "notes": ["The gradients are for atoms at rest. Vzz is the tensor's principal value of largest size. A coupling is the size of eQVzz/h, for the isotope's tabulated quadrupole moment Q (Stone, IAEA, INDC(NDS)-0833, 2021).", "The gradients are those of the magnetic state, whose order, uneven filling of the orbitals or slight distortion can give a site a gradient or an asymmetry that the structure's symmetry forbids. Where it makes a site's atoms differ, the largest is given. An NQR line leaves out the hyperfine field of that order, which would split it.", "The remaining notes are on the crystal's structure and ground state.", "In our tests on five chlorides and bromides, the gap in r²SCAN with a U was up to 1.5 eV too narrow. We have tested no fluoride, whose gap may be several eV too narrow.", "r²SCAN+U can choose the wrong magnetic order, or give one to a crystal that really has none."], "caution": "The crystal's structure or ground state is in some doubt; see the notes after the results.", "values": {"sites": {"Cu": {"Vzz_1e21_V_per_m2": -0.33, "asymmetry": 0.0, "Vzz_axis": "along c", "isotope": "63Cu", "quadrupole_coupling_size_MHz": 1.78, "highest_NQR_line_MHz": 0.889}, "Co": {"Vzz_1e21_V_per_m2": 9.38, "asymmetry": 0.0, "isotope": "59Co", "quadrupole_coupling_size_MHz": 95.3, "highest_NQR_line_MHz": 20.4}, "Cr": {"Vzz_1e21_V_per_m2": 0.83, "asymmetry": 0.0, "isotope": "53Cr", "quadrupole_coupling_size_MHz": 3.02, "highest_NQR_line_MHz": 1.51}, "F": {"Vzz_1e21_V_per_m2": -8.41, "asymmetry": 0.52}}}, "structure": {"cell": {"a": 5.225, "c": 9.051}, "sites": [["Cu", "2b", 0, 0, 0], ["Co", "2c", "1/3", "2/3", 0.25], ["Cr", "2d", "2/3", "1/3", 0.25], ["F", "12i", 0.017, 0.3584, 0.6353]], "relaxed_in": "r²SCAN+U (U = 2.3 eV on Co and 1 eV on Cr)", "starting_structure": "a calculated one from the Alexandria database"}, "ground_state": {"method": "r²SCAN+U", "program": "dft", "energy_above_hull_meV_per_atom": 111, "magnetic_order": "ferromagnetic", "kind_of_order_is_decided_in_this_method": false}, "notes_on_the_results": {"notes": ["By Löwdin's projections, Cu's d orbitals hold 9.86 electrons, and dxy + dx²−y² − (dxz + dyz)/2 − dz² is −0.02, with z along the axis of Vzz. These counts move charge from anions to cations, so they compare only between sites with like neighbours, and to about 0.03 electron. A positive imbalance makes Vzz more positive, but uneven p orbitals, which aren't counted, often outweigh it.", "The remaining notes are on the crystal's structure and ground state.", "The magnetic order is undecided, since the lowest states are too close to rank with confidence.", "The gap depends on the order: in r²SCAN+U and on the same k-points, another state, with opposed spins and no net moment, has a gap that is 0.09 eV wider.", "The electrons with a U may settle in several states, and this is the lowest that a search found in this cell."]}, "run_times": {"this_property": ["r²SCAN+U single point with electric field gradients (18 atoms, 196 k-points, spin-polarised): 21 s on 16 vCPUs (AMD EPYC).", "r²SCAN+U single point (18 atoms, 196 k-points, spin-polarised): 31 s on 16 vCPUs (AMD EPYC).", "Together these used 14 vCPU-minutes."]}}